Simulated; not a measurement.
{"formula": "TiAu2", "space_group": "I4/mmm", "property": "relaxed structure and ground state", "method": {"name": "PBE0", "program": "dft", "in_general": "The crystal is relaxed with density functional theory in a plane-wave PAW code, using PBE0, a hybrid functional with a quarter of exact exchange, with spin. DFT starts from a learned potential's guess (PET-MAD or PET-OMat) where that lies near the starting structure, and from the starting structure too where the guess goes far. A few collinear magnetic orders are tried wherever a moment survives, and the relaxation keeps the starting symmetry unless such an order lowers it. All this is at 0 K, for perfectly ordered crystals, without zero-point energy, spin–orbit coupling, a Hubbard U or long-range dispersion forces. Here r²SCAN relaxes each crystal first and searches its magnetic orders. PBE0 then relaxes it again on a coarser k-mesh, and its energy is corrected to the usual mesh by the change that r²SCAN shows between the two. In HSE06, where we tested it, that leaves an error of about 2 meV per atom in an insulator, and up to 20 in a metal. Where both functionals give a crystal no moments and a gap of over 0.15 eV, and r²SCAN shows that the coarser mesh displaces its structure, that is corrected in the same way.", "caveats": ["In a magnetic alloy or element, PBE0 has several states of the d orbitals, and one of lower symmetry may lie below this one. In our tests in HSE06 one did in four of eight such metals, by 0.04 to 0.21 eV per atom."]}, "notes": ["PBE0 began from r²SCAN's result, and ran on a coarser k-mesh. Its energy is corrected to the usual mesh by the change that r²SCAN shows between the two, which in a metal leaves it uncertain by 5 to 20 meV per atom."], "structure": {"cell": {"a": 3.424, "c": 8.662}, "sites": [["Ti", "2a", 0, 0, 0], ["Au", "4e", 0, 0, 0.336]], "relaxed_in": "PBE0", "starting_structure": "a calculated one from the Materials Project", "before_relaxation": {"space_group": "I4/mmm", "cell": {"a": 3.437, "c": 8.579}, "sites": [["Ti", "2a", 0, 0, 0], ["Au", "4e", 0, 0, 0.3356]]}}, "values": {"volume_Å3_per_atom": 16.93, "density_g_per_cm3": 14.45, "band_gap_eV": 0.0, "magnetic_order": "antiferromagnetic", "net_spin_moment_μB_per_formula_unit": 0.0, "largest_atomic_spin_moment_μB": 0.81}, "notes_on_the_results": {"notes": ["Relaxed TiAu₂: space group I4/mmm, 3 atoms in the primitive cell, 16.93 Å³ per atom, 14.45 g/cm³", "Neighbours: Ti has 10 Au (8 at 2.81 and 2 at 2.91 Å) and 4 Ti at 3.42 Å. Au has 5 Ti (4 at 2.81 and 1 at 2.91 Å) and 5 Au at 2.84 Å.", "Formation energy: −0.461 eV per atom, from ω-Ti (space group P6/mmm; PBE0 puts this form 12 meV per atom lower than hcp Ti) and fcc Au (space group Fm-3m).", "Magnetism: antiferromagnetic, with no net moment. Spins are parallel out to 4.84 Å, and opposed in all of the Ti–Ti pairs at 4.96 Å and in none at 6.85 Å. The spins form alternating (001) layers, 4.3 Å apart. The moments within atomic spheres, whose radii are about 0.4 of each atom's shortest bond and so grow with it, are Ti ±0.81, Au ±0.03 μB. This order is the lowest that a search in r²SCAN found from six collinear starts. In r²SCAN itself, the best order with opposed spins lies 18.0 meV per Ti below parallel spins.", "A second start, with a U on the open shells, didn't converge in at least one of the states that were compared. So a lower state may have been missed, which can lie 0.2 eV per atom below this one. In a magnetic alloy or element, PBE0 has several states of the d orbitals, and one of lower symmetry may lie below this one. In our tests in HSE06 one did in four of eight such metals, by 0.04 to 0.21 eV per atom.", "r²SCAN had relaxed the crystal to 16.87 Å³ per atom.", "Band gap (PBE0): none, so it is a metal."]}, "run_times": {"this_calculation": ["r²SCAN single point, 11 runs: from 3 s (3 atoms, 200 k-points, spin-polarised) to 13 s (6 atoms, 800 k-points, spin-polarised) on 4 vCPUs (AMD EPYC), summing to 77 s.", "r²SCAN single point, 2 runs (spin-polarised): 11 s (12 atoms, 256 k-points, light settings) and 12 s (6 atoms, 2,000 k-points) on 16 vCPUs.", "r²SCAN relaxation (3 atoms, 864 k-points, spin-polarised, 6 steps): 8 s on 4 vCPUs (AMD EPYC).", "r²SCAN relaxation (3 atoms, 4,000 k-points, spin-polarised, 6 steps): 19 s on 16 vCPUs (Intel Xeon).", "r²SCAN single point (6 atoms, 300 k-points, spin-polarised, light settings): 15 s on 4 vCPUs (AMD EPYC).", "PBE0 single point, 3 runs (spin-polarised): from 1.8 min (3 atoms, 576 k-points) to 4.5 min (6 atoms, 288 k-points) on 16 vCPUs (AMD EPYC), summing to 9.4 min.", "PBE0 single point, with its SCF unconverged, 2 runs (6 atoms, 288 k-points, spin-polarised): 76 to 93 s each on 16 vCPUs.", "PBE0 relaxation, 2 runs (spin-polarised, 4 steps): 3.8 min (3 atoms, 576 k-points) and 11 min (6 atoms, 288 k-points) on 16 vCPUs.", "Together these used 7.6 vCPU-hours."]}}